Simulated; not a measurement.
{"series": "Guests making the same hops into vacancies of amorphous NbN, in which only the guest changes", "guest": "Si", "host": "amorphous NbN", "what": "One Si atom on a site of Nb, hopping into a vacancy of that site's element beside it. A real glass needn't diffuse by vacancies, which can close up, above all when it's warm.", "method": "Plane-wave PAW DFT in our DFT code, in neutral cells at the host's own lattice, with a Gaussian smearing of 0.1 eV and no vibrational terms. r²SCAN relaxed the atoms to about 0.025 eV/Å, and ran climbing-image elastic bands to 0.06, at the one k-point (¼, ¼, ¼) and without the program's default test that a top has only one unstable direction. Its energies are single points with a search for lower electronic states, on a shifted 2×2×2 mesh, with a smooth cutoff centred on 510 eV, and are extrapolated to no smearing. PBEsol and RPBE have the same structures, scaled to the host's volume in that functional, with no relaxation or search of their own, so a very low barrier can come out negative. They start from r²SCAN's state, or for a foreign guest from V to Ni afresh, with a moment on it.", "search": "The learned potential PET-MAD-S 1.6 tried 24 random vacancies, each with up to three of its nearest like atoms. 23 stayed open at both ends of a hop with a barrier, and each took its easiest such hop. r²SCAN ran 12 of them for the host's own atom, and these are among those that it confirmed. So they aren't a fair sample of all its sites, and probably favour that atom over a guest. A guest starts from that atom's band. The potential also relaxed three bowed paths for it, and r²SCAN ran the lowest that went another way, if that was about as low. Other neighbours' hops, and the vacancy's way back round the guest, weren't tried.", "definitions": "The substitution energy is that of exchanging a host atom for the guest, with both elements as reservoirs. It and the binding count from any lower state to which the host relaxed once its atom was put back (host_settled_by_eV). A vacancy's formation energy is against its own element too. The binding is positive where the guest makes the vacancy cheaper to form. The barrier is the path's top over its start. The activation over the host's own atom is the guest's barrier, less that atom's on the same hop and less the binding. An element's reference is its crystal, relaxed in each functional: diamond-type Si; body-centred cubic Nb. A rate is (kT/h) exp(−barrier/kT), with that prefactor assumed, for a guest that is already at the start. It ignores the hop back, and so is no rate of diffusion. Neighbours lie within 0.45 Å of the sum of the two covalent radii. Charges and volumes are Bader's, and are null where the program warned of unstable basins at or beside the guest, and for Be, whose charges proved erratic. Moments are Hirshfeld's, and in a host that is otherwise no magnet a small one on the cell alone may be an artefact. atoms_near lists those within 3.6 Å of the guest, by their x, y and z from it in Å. band is at the one k-point, and gives each image's distance of the guest from its start in Å, and its energy in eV. Of the other bands, an unfinished one was usually stopped as too high, so its top is no saddle, and one to no well ends under 0.05 eV below its top. band's_warnings are the program's own codes. estimated_change_at_a_relaxed_volume_eV comes from the pressures and the bulk modulus, and isn't included in any value.", "lab_check": "This sort of host hasn't been checked. In metallic glasses, changes between guests in the main method's mean activation over the host's own atom missed those in measured activation energies of diffusion by 105% of their size.", "known_errors": "Sites differ, and one guest's barriers in one host scatter by a median 60% of their mean. A missed path leaves a barrier too high. Twice as many bowed paths from another seed moved 48 barriers by a mean of 0.000 eV (0.0% of their mean size). Going from the one k-point to the mesh moved 1309 barriers of voids and vacancies by a mean of 0.05 eV (5% of their mean size), and a 3×3×3 mesh then moved 16 voids' barriers by a mean of 0.02 eV (1% of their mean size). VASP's r²SCAN, on the same structures, differed from 23 barriers by a mean of 0.005 eV (0.5% of their mean size). The test of a top's order left 13 voids' barriers unchanged, 12 of them in metallic glasses. Three more, in trial cells of nitrides, gave no comparison, as the repeat found a lower start. No larger cell was tried.", "the_host": {"cells": "3 periodic cells with no surface, chosen from four or five for a low energy and no strong Bragg peak, though so small a cell can be partly ordered or demixed. Learned potentials quenched them from the melt (NEP89, under 1 GPa, at about 100 K/ps; PET-MAD-S 1.6 at about 200 K/ps), with springs to keep hot anions from pairing. The learned PET-MAD-S 1.6 annealed each briefly and kept whichever of 500 or more local disturbances, swaps of unlike atoms among them, lowered it, and r²SCAN relaxed it to about zero stress. Such a glass can still settle further, and a deposited film can be more porous, less pure or crystalline.", "atoms_in_a_cell": {"N": 56, "Nb": 56}, "in_r²SCAN_without_spin": {"density_g_cm3": 7.47, "one_cell's_rough_bulk_modulus_GPa": 240, "states_at_the_Fermi_level_per_eV_and_atom": 0.36, "mean_Bader_charges_e": {"N": -1.64, "Nb": 1.64}}}, "over_the_hops": {"on_Nb_sites": {"substitution_energy_eV": {"count": 4, "mean": {"r²SCAN": 1.99, "PBEsol": 1.96, "RPBE": 1.84}, "r²SCAN's_range": [1.28, 2.77], "r²SCAN's_standard_error": 0.36, "methods'_agreement_beyond_0.05_eV": {"on_each_member's_sign": {"agree": 4, "disagree": 0}, "on_each_pair's_order": {"agree": 6, "disagree": 0}}}, "binding_to_the_vacancy_eV": {"count": 2, "mean": {"r²SCAN": 0.24, "PBEsol": 0.11, "RPBE": 0.11}, "r²SCAN's_range": [-0.14, 0.61], "r²SCAN's_standard_error": 0.38, "methods'_agreement_beyond_0.05_eV": {"on_each_member's_sign": {"agree": 2, "disagree": 0}, "on_each_pair's_order": {"agree": 1, "disagree": 0}}}, "barrier_eV": {"count": 4, "mean": {"r²SCAN": 1.27, "PBEsol": 1.24, "RPBE": 1.18}, "r²SCAN's_range": [0.75], "r²SCAN's_standard_error": 0.26, "methods'_agreement_beyond_0.05_eV": {"on_each_member's_sign": {"agree": 4, "disagree": 0}, "on_each_pair's_order": {"agree": 5, "disagree": 1}}}, "activation_over_the_host's_own_atom_eV": {"count": 2, "mean": {"r²SCAN": -0.22, "PBEsol": -0.31, "RPBE": -0.2}, "r²SCAN's_range": [-1.01, 0.57], "r²SCAN's_standard_error": 0.79, "methods'_agreement_beyond_0.05_eV": {"on_each_member's_sign": {"agree": 2, "disagree": 0}, "on_each_pair's_order": {"agree": 1, "disagree": 0}}}}}, "hops": [{"hop": 1, "cell": 1, "between_sites_of": "Nb", "barrier_eV": {"r²SCAN": 1.61, "PBEsol": 1.59, "RPBE": 1.55}, "end_over_start_eV": {"r²SCAN": 0.2, "PBEsol": 0.31, "RPBE": 0.28}, "substitution_energy_eV": {"r²SCAN": 2.77, "PBEsol": 2.52, "RPBE": 2.5}, "binding_to_the_vacancy_eV": {"r²SCAN": 0.61, "PBEsol": 0.41, "RPBE": 0.43}, "activation_over_the_host's_own_atom_eV": {"r²SCAN": -1.01, "PBEsol": -0.91, "RPBE": -0.95}, "barrier_of_the_host's_own_atom_eV": {"PBEsol": 2.09, "RPBE": 2.08}, "vacancy's_formation_energy_with_no_guest_eV": {"r²SCAN": 2.14, "PBEsol": 2.45, "RPBE": 1.7}, "log10_of_the_hop's_rate_per_s": {"100 °C": {"r²SCAN": -8.9, "PBEsol": -8.6, "RPBE": -8.1, "spread": 0.8}, "400 °C": {"r²SCAN": 1.1, "PBEsol": 1.2, "RPBE": 1.5, "spread": 0.4}}, "in_r²SCAN": {"with_no_vacancy": {"distance_from_the_site_Å": 0.6, "neighbours": {"N": {"count": 2, "shortest_Å": 1.81, "mean_Å": 1.83}, "Nb": {"count": 7, "shortest_Å": 2.69, "mean_Å": 2.88}}, "charge_e": 1.17, "volume_Å³": 11.0, "moment_μB": 0.0}, "at_the_start": {"neighbours": {"N": {"count": 4, "shortest_Å": 1.76, "mean_Å": 1.83}, "Nb": {"count": 6, "shortest_Å": 2.8, "mean_Å": 2.94}}, "charge_e": 2.63, "volume_Å³": 5.3, "moment_μB": 0.0}, "at_the_top": {"neighbours": {"N": {"count": 3, "shortest_Å": 1.72, "mean_Å": 1.77}, "Nb": {"count": 4, "shortest_Å": 2.79, "mean_Å": 2.91}}, "charge_e": 2.83, "volume_Å³": 5.1, "moment_μB": 0.0}, "moving_most_across_the_top": "the guest", "at_the_end": {"neighbours": {"N": {"count": 5, "shortest_Å": 1.82, "mean_Å": 1.86}, "Nb": {"count": 5, "shortest_Å": 2.93, "mean_Å": 2.99}}, "charge_e": 3.07, "volume_Å³": 3.6, "moment_μB": 0.0}, "jump_Å": 3.02, "neighbours_left_behind": 8, "other_atoms_that_moved_over_1_Å": [], "band": [[0.0, 0.0], [0.3, 0.32], [0.9, 1.16], [1.4, 1.44], [1.6, 1.72], [2.0, 1.37], [2.2, 0.88], [2.4, 0.86], [2.7, 0.74], [2.9, 0.29], [3.0, 0.31]], "band's_warnings": ["neb_end_point"], "moved_with_spin": false, "rise_in_the_cell's_pressure_from_start_to_top_GPa": -0.03, "estimated_change_at_a_relaxed_volume_eV": {"barrier": 0.0}}}, {"hop": 2, "cell": 1, "between_sites_of": "Nb", "no_binding": "The guest's places with and without the vacancy are 1.3 Å apart, so the difference between two sites might count as binding.", "doubts": ["At the start, the guest lies over 1 Å from its place in the hop of the host's own atom.", "Some of these results are doubtful; see the notes after them."], "barrier_eV": {"PBEsol": 1.94, "RPBE": 1.65}, "end_over_start_eV": {"r²SCAN": 1.81, "PBEsol": 1.94, "RPBE": 1.65}, "substitution_energy_eV": {"r²SCAN": 1.49, "PBEsol": 1.78, "RPBE": 1.56}, "barrier_of_the_host's_own_atom_eV": {"r²SCAN": 0.76, "PBEsol": 0.9, "RPBE": 0.91}, "vacancy's_formation_energy_with_no_guest_eV": {"r²SCAN": 1.62, "PBEsol": 2.1, "RPBE": 1.29}, "log10_of_the_hop's_rate_per_s": {"100 °C": {"r²SCAN": -11.6, "PBEsol": -13.3, "RPBE": -9.5, "spread": 3.8}, "400 °C": {"r²SCAN": -0.4, "PBEsol": -1.4, "RPBE": 0.8, "spread": 2.2}}, "in_r²SCAN": {"with_no_vacancy": {"distance_from_the_site_Å": 0.4, "neighbours": {"N": {"count": 2, "shortest_Å": 1.78, "mean_Å": 1.78}, "Nb": {"count": 7, "shortest_Å": 2.6, "mean_Å": 2.89}}, "charge_e": 1.23, "volume_Å³": 10.2, "moment_μB": 0.0}, "at_the_start": {"neighbours": {"N": {"count": 4, "shortest_Å": 1.76, "mean_Å": 1.77}, "Nb": {"count": 5, "shortest_Å": 2.75, "mean_Å": 2.98}}, "charge_e": 3.07, "volume_Å³": 3.9, "moment_μB": 0.0, "atoms_near": "N 1.50 0.86 -0.36; N -0.64 -1.17 1.16; N -0.28 -0.90 -1.50; N -0.69 1.47 0.75; Nb -0.32 0.42 2.70; Nb 1.34 0.59 -2.47; Nb -1.67 -2.45 -0.55; Nb 0.49 2.95 -0.64; N -0.15 2.00 -2.36; N -3.01 -0.84 -0.38; Nb 2.48 1.14 1.67; N 3.11 -0.84 0.97; Nb -2.83 -1.00 1.66; N 2.61 -1.40 -1.74; Nb -2.68 1.78 1.24"}, "at_the_top": {"neighbours": {"N": {"count": 4, "shortest_Å": 1.76, "mean_Å": 1.79}, "Nb": {"count": 4, "shortest_Å": 2.75, "mean_Å": 2.86}}, "charge_e": 3.06, "volume_Å³": 3.7, "moment_μB": 0.0, "atoms_near": "N 0.77 0.70 1.42; N -1.07 -1.41 0.28; N 1.03 0.71 -1.30; N -1.41 1.13 0.05; N 1.47 -1.97 -0.96; N -1.30 -0.66 -2.25; Nb -1.20 1.09 2.22; Nb -0.62 2.17 -1.68; Nb -2.79 -0.42 -0.74; N 0.86 -2.08 1.85; Nb 2.07 2.12 0.15; Nb 0.14 -3.21 0.25; Nb -1.23 -1.78 2.40; Nb 0.42 -1.73 -2.74; Nb 2.94 -0.61 -1.54; Nb 1.38 -0.60 3.08; N 3.49 0.50 0.14"}, "moving_most_across_the_top": "the guest", "at_the_end": {"neighbours": {"N": {"count": 4, "shortest_Å": 1.76, "mean_Å": 1.79}, "Nb": {"count": 4, "shortest_Å": 2.75, "mean_Å": 2.86}}, "charge_e": 3.06, "volume_Å³": 3.7, "moment_μB": 0.0}, "jump_Å": 1.98, "neighbours_left_behind": 7, "other_atoms_that_moved_over_1_Å": ["N 1.2"], "band": [[0.0, 0.0], [0.1, 0.5], [0.0, 0.02], [0.5, 1.19], [1.0, 0.71], [1.1, 1.05], [1.1, 0.9], [1.2, 1.65], [1.8, 1.65], [2.0]], "band's_warnings": ["barrier_unreliable"], "other_bands'_tops_eV": ["2.53 (unfinished)"], "moved_with_spin": false, "rise_in_the_cell's_pressure_from_start_to_top_GPa": 1.38, "estimated_change_at_a_relaxed_volume_eV": {"barrier": 0.05}}, "notes_on_the_results": {"doubts": ["The end lies under 0.05 eV below the top, on the band or in the single points, so the guest may fall straight back.", "At the end, a host atom lies over 1 Å from its place in the hop of the host's own atom."]}}, {"hop": 3, "cell": 2, "between_sites_of": "Nb", "no_binding": "The guest's places with and without the vacancy are 1.8 Å apart, so the difference between two sites might count as binding.", "doubts": ["At the start, the guest lies over 1 Å from its place in the hop of the host's own atom."], "barrier_eV": {"r²SCAN": 0.75, "PBEsol": 0.75, "RPBE": 0.66}, "end_over_start_eV": {"r²SCAN": -0.09, "PBEsol": 0.07, "RPBE": -0.19}, "substitution_energy_eV": {"r²SCAN": 2.42, "PBEsol": 2.2, "RPBE": 2.13}, "barrier_of_the_host's_own_atom_eV": {"r²SCAN": 2.43, "PBEsol": 2.58, "RPBE": 2.27}, "vacancy's_formation_energy_with_no_guest_eV": {"r²SCAN": 0.37, "PBEsol": 0.47, "RPBE": -0.12}, "log10_of_the_hop's_rate_per_s": {"100 °C": {"r²SCAN": 2.8, "PBEsol": 2.8, "RPBE": 4.0, "spread": 1.2}, "400 °C": {"r²SCAN": 7.6, "PBEsol": 7.5, "RPBE": 8.2, "spread": 0.7}}, "in_r²SCAN": {"with_no_vacancy": {"distance_from_the_site_Å": 0.7, "neighbours": {"N": {"count": 5, "shortest_Å": 1.81, "mean_Å": 1.92}, "Nb": {"count": 7, "shortest_Å": 2.93, "mean_Å": 3.02}}, "charge_e": 2.79, "volume_Å³": 4.8, "moment_μB": 0.0}, "at_the_start": {"neighbours": {"N": {"count": 4, "shortest_Å": 1.78, "mean_Å": 1.81}, "Nb": {"count": 3, "shortest_Å": 2.76, "mean_Å": 2.88}}, "charge_e": 3.03, "volume_Å³": 4.3, "moment_μB": 0.0, "atoms_near": "N -0.75 0.27 1.59; N 1.70 0.26 -0.46; N -1.16 0.99 -0.97; N -0.94 -1.55 -0.45; Nb -2.75 -0.17 0.14; Nb -1.37 -0.63 -2.42; Nb 1.35 0.31 -2.71; N 2.11 -0.69 2.35; Nb 0.69 0.76 3.19; N 1.43 -3.08 0.11; Nb 3.04 0.91 1.37; Nb -0.04 -3.32 -1.18; N 1.16 2.44 -2.28; Nb -2.39 2.59 -0.40"}, "at_the_top": {"neighbours": {"N": {"count": 3, "shortest_Å": 1.74, "mean_Å": 1.75}, "Nb": {"count": 4, "shortest_Å": 3.04, "mean_Å": 3.09}}, "charge_e": 2.85, "volume_Å³": 5.7, "moment_μB": 0.0, "atoms_near": "N -0.98 -0.51 1.34; N 1.55 -0.37 -0.69; N -1.30 0.25 -1.17; N 1.31 1.45 1.62; N -1.42 2.44 0.83; Nb 0.44 -0.06 3.01; Nb -2.89 -1.03 -0.05; Nb 2.87 0.06 1.12; N 0.89 1.63 -2.52; Nb 1.08 -0.52 -2.95; N -1.60 -2.67 -0.78; N 1.88 -1.51 2.14; Nb -2.67 1.79 -0.67; Nb -1.61 -1.48 -2.54; Nb -2.30 1.06 2.37; Nb 2.87 1.21 -1.79"}, "moving_most_across_the_top": "N, 2.5 Å from the guest", "at_the_end": {"neighbours": {"N": {"count": 4, "shortest_Å": 1.76, "mean_Å": 1.78}, "Nb": {"count": 4, "shortest_Å": 2.84, "mean_Å": 2.97}}, "charge_e": 3.09, "volume_Å³": 3.8, "moment_μB": 0.0}, "jump_Å": 1.72, "neighbours_left_behind": 4, "other_atoms_that_moved_over_1_Å": ["N 1.0"], "band": [[0.0, 0.0], [0.2, 0.26], [0.5, 0.42], [0.9, 0.74], [1.1, 0.14], [1.1, 0.04], [1.3, 0.41], [1.6, 0.36], [1.7, -0.16]], "moved_with_spin": false, "rise_in_the_cell's_pressure_from_start_to_top_GPa": 0.44, "estimated_change_at_a_relaxed_volume_eV": {"barrier": 0.01}}}, {"hop": 4, "cell": 3, "between_sites_of": "Nb", "barrier_eV": {"r²SCAN": 0.91, "PBEsol": 0.68, "RPBE": 0.87}, "end_over_start_eV": {"r²SCAN": -0.22, "PBEsol": -0.27, "RPBE": -0.29}, "substitution_energy_eV": {"r²SCAN": 1.28, "PBEsol": 1.35, "RPBE": 1.18}, "binding_to_the_vacancy_eV": {"r²SCAN": -0.14, "PBEsol": -0.18, "RPBE": -0.21}, "activation_over_the_host's_own_atom_eV": {"r²SCAN": 0.57, "PBEsol": 0.3, "RPBE": 0.56}, "barrier_of_the_host's_own_atom_eV": {"r²SCAN": 0.47, "PBEsol": 0.57, "RPBE": 0.51}, "vacancy's_formation_energy_with_no_guest_eV": {"r²SCAN": 1.53, "PBEsol": 1.88, "RPBE": 1.11}, "log10_of_the_hop's_rate_per_s": {"100 °C": {"r²SCAN": 0.6, "PBEsol": 3.7, "RPBE": 1.2, "spread": 3.1}, "400 °C": {"r²SCAN": 6.4, "PBEsol": 8.0, "RPBE": 6.7, "spread": 1.6}}, "in_r²SCAN": {"with_no_vacancy": {"distance_from_the_site_Å": 0.5, "neighbours": {"N": {"count": 3, "shortest_Å": 1.79, "mean_Å": 1.79}, "Nb": {"count": 5, "shortest_Å": 2.71, "mean_Å": 2.88}}, "charge_e": 1.95, "volume_Å³": 8.5, "moment_μB": 0.0}, "at_the_start": {"neighbours": {"N": {"count": 4, "shortest_Å": 1.72, "mean_Å": 1.76}, "Nb": {"count": 4, "shortest_Å": 2.7, "mean_Å": 2.99}}, "charge_e": 3.14, "volume_Å³": 3.4, "moment_μB": 0.0, "atoms_near": "N 0.35 0.24 -1.66; N -1.30 -1.13 0.38; N 1.30 -0.93 0.78; N -0.20 1.37 1.14; N -2.06 1.54 -0.83; Nb 1.12 0.21 2.45; Nb 0.18 -2.67 1.30; Nb -3.10 0.20 0.42; Nb -0.27 -1.34 -2.86; Nb -0.92 1.57 -2.75; Nb -1.58 2.98 0.56; N 2.12 2.66 0.43"}, "at_the_top": {"neighbours": {"N": {"count": 3, "shortest_Å": 1.68, "mean_Å": 1.72}, "Nb": {"count": 3, "shortest_Å": 2.68, "mean_Å": 3.0}}, "charge_e": 2.84, "volume_Å³": 5.5, "moment_μB": 0.0, "atoms_near": "N 0.19 0.16 -1.67; N 0.87 -1.20 0.86; N -0.71 0.99 1.26; Nb 0.69 -0.08 2.59; N 1.67 2.15 0.40; N -2.58 1.16 -0.59; N -1.90 -1.83 1.26; Nb -0.66 -1.54 -2.64; Nb -1.55 1.37 -2.42; Nb -3.11 -0.30 0.77; Nb -0.15 -3.01 1.46; Nb -2.04 2.74 0.70; Nb 0.60 3.41 -0.81"}, "moving_most_across_the_top": "the guest", "at_the_end": {"neighbours": {"N": {"count": 2, "shortest_Å": 1.76, "mean_Å": 1.8}, "Nb": {"count": 5, "shortest_Å": 2.66, "mean_Å": 2.95}}, "charge_e": 1.26, "volume_Å³": 12.3, "moment_μB": 0.0}, "jump_Å": 2.12, "neighbours_left_behind": 4, "other_atoms_that_moved_over_1_Å": [], "band": [[0.0, 0.0], [0.1, 0.1], [0.1, 0.72], [0.5, 0.89], [1.1, -0.27], [1.1, -0.3], [1.3, 0.09], [2.0, -0.47], [2.1, -0.39]], "band's_warnings": ["neb_end_point"], "moved_with_spin": false, "rise_in_the_cell's_pressure_from_start_to_top_GPa": -0.55, "estimated_change_at_a_relaxed_volume_eV": {"barrier": -0.01}}}], "run_times": ["r²SCAN relaxations and elastic bands in our DFT code, for a hop into a vacancy, 3 runs (111 atoms): 34 to 56 s each on one H200.", "searches for lower electronic states, and single points in r²SCAN, PBEsol and RPBE, in our DFT code, 7 runs (111 to 112 atoms): 28 to 86 s each on one H200.", "a search for paths on the learned potential PET-MAD-S 1.6, 4 runs (111 atoms): 586 to 822 s each on 4 vCPUs (Intel Xeon).", "r²SCAN relaxations and elastic bands in our DFT code, for a hop into a vacancy, 5 runs (111 atoms): 35 to 83 s each on one H100.", "searches for lower electronic states, and single points in r²SCAN, PBEsol and RPBE, in our DFT code, 8 runs (111 to 112 atoms): 38 to 155 s each on one H100.", "r²SCAN relaxations in our DFT code, of a guest on the host's site, 4 runs (112 atoms): 109 to 737 s each on 8 vCPUs (AMD EPYC, Intel Xeon).", "r²SCAN relaxation of an element's crystal in our DFT code, 2 runs (1 to 2 atoms): 6 to 9 s each on 8 vCPUs (AMD EPYC).", "PBEsol relaxation of an element's crystal in our DFT code, 2 runs (1 to 2 atoms): 5 to 7 s each on 8 vCPUs (AMD EPYC).", "RPBE relaxation of an element's crystal in our DFT code, 2 runs (1 to 2 atoms): 6 s each on 8 vCPUs (AMD EPYC)."]}